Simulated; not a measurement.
{"property": "core-level binding energies and their shifts (XPS)", "surface": "β-Si₃N₄(10-10) with 4.5 NH₂ and 4.5 NH per nm²", "species": "The face's own top atoms, with nothing added.", "structure_from": "r²SCAN+rVV10 in our DFT code relaxed it.", "series": ["Core levels of NHx-ended silicon nitride, changing its form and face"], "slab": "The slab was cut from the bulk crystal, with six planes of Si. Its lowest layers are held at the bulk's places, and their cut bonds are capped with H. Its top was annealed with the learned potential PET-MAD-S 1.6, and r²SCAN+rVV10 then chose among several forms. Here its cell has 36 Si, 54 N and 30 H in all, on 1.32 nm².", "definition": "A binding energy is the energy that takes one electron out of that atom's core shell, with the other electrons relaxed and the nuclei held, as in the main line of an X-ray photoelectron spectrum (XPS). It counts from the clean face's vacuum level, with the substrate's own lines held where they are on the clean face, as spectra are aligned in practice. A measured spectrum counts from the sample's Fermi level, and so lies several eV lower, so it's the distances between the lines here, the substrate's included, that compare with one. A shift is this line less the other, so that a positive one is a higher binding energy. Its initial-state part is the change in the depth of the shell's Kohn–Sham level without a hole, and its final-state part is the rest, which is negative where the hole is better screened. Satellites, multiplets and vibrations are left out.", "method": "Plane-wave PAW DFT in VASP 6.6.1, in r²SCAN, HSE06 and PBEsol, all on that one structure, with a cutoff of 450 eV, real-space projectors, Gaussian smearing of 0.05 eV, the Γ point, and the Coulomb kernel cut off across the vacuum. The PAW files are Si_GW, N_GW and H. Each energy is the difference of two self-consistent total energies, with and without the hole (ΔSCF). The hole is spherical and has no spin, and the rest of the core is frozen. The runs have no spin. The electron leaves the slab. Our own classical correction turns the thin slab, with a hole in every cell, into a thick solid with one hole. It treats the hole as a charge in a layered dielectric (after Komsa and Pasquarello, Phys. Rev. Lett. 110, 095505, 2013), whose permittivity is the slab's own answer to a field in r²SCAN. With a hole the bands' fillings are held, with few or no empty bands, so VASP's warnings of too few bands and of their order are expected. The energy is minimised until a step gains under 3 meV, or for at most 16 steps (twice, if those still gain over 30), in PBEsol from the ground state's orbitals, and then in each other functional from the last one's. That aims at the state which grows out of the ground state, though where the hole pulls an empty level down, electrons can drift into it. Charges are Bader's, from critic2, and count the hole's own. They're only a rough guide to a shift, since a hole makes its atom's basin swell, and the border between two atoms of one element moves easily. A bond here is a distance within about 0.4 Å of the sum of two covalent radii.", "scale": "The calculation gives only differences, so each functional is made to match one measured line of each element, which no shift depends on: N 1s at 405.52 eV in NH3 gas (as given by Jana and Herbert, 2023); Si 2p3/2 at 107.1 eV in SiH4 gas (our estimate from the 107.3 eV that Ozaki et al., 2016 give for Si 2p, which we take for the doublet's centre).", "known_errors": "Our lab check was on OH, water and small molecules on oxides, half of them on TiO₂. r²SCAN missed 14 measured shifts between two lines of one element in one sample by 0.30 eV on average, or 11% of their mean size (HSE06 by 0.31 eV and PBEsol by 0.29 eV), and by 1.1 at most, and had the right sign in 14 of the 14 of 0.2 eV or more. It missed 4 distances between lines of unlike elements by 0.34 eV on average, or 0.16% (HSE06 by 0.26 eV and PBEsol by 0.53 eV), and by 0.5 at most. That met our own marks. It had no case like this one, with such a species on this sort of substrate, so these values' errors may be larger. On the molecules by which we chose the PAW files, r²SCAN's shifts differed on average from those of all-electron PySCF, whose whole core relaxes, by 0.04 eV for N (1%; 8 molecules; 0.02 eV in the final-state part alone) and 0.18 eV for Si (7%; 6 molecules; 0.11 eV in the final-state part alone). In tests on a few insulators and semiconductors, a line moved by 0.03 eV on average and 0.16 at most with the holes twice as far apart, at the same coverage (21 holes, in PBEsol); by 0.03 eV on average and 0.10 at most with a thicker slab (9 holes, in PBEsol); by 0.01 eV on average and 0.08 at most with a finer k-mesh (15 holes, in PBEsol); by 0.03 eV on average and 0.13 at most with a cutoff of 600 eV and exact projectors (9 holes, in r²SCAN). Between our thin slabs of one compound, the distance of the substrate's own lines from each other varies by up to about 0.4 eV (0.7 in SrTiO₃). A line also depends on its structure: bonds 0.02 Å shorter moved one molecule's Hf 4f by 0.22 eV.", "substrate": {"about": "Its own lines are of a hole on one atom near the clean slab's middle, which is only 4 Å under its outermost atoms, moved by their initial-state shifts to the mean of that element's atoms there.", "binding_energy_eV": {"Si 2p3/2": {"r²SCAN": 105.57, "HSE06": 105.59, "PBEsol": 105.45}, "N 1s": {"r²SCAN": 401.35, "HSE06": 401.4, "PBEsol": 401.47}}, "electronic_permittivity_in_the_slab's_middle_in_r²SCAN": 3.7}, "lines": [{"line": "N 1s", "atom": "N1", "which_is": "N bonded to 2 H and Si", "atoms_like_it_with_itself": 6, "bond_lengths_ang": {"H": [1.01, 1.02], "Si": [1.73]}, "hydrogen_bonds": ["accepted from N, 2.14 Å from the H", "donated to N, 2.14 Å from the H"], "height_over_the_clean_face's_outermost_heavy_atom_ang": 0.0, "binding_energy_eV": {"r²SCAN": 402.44, "HSE06": 402.47, "PBEsol": 402.47}, "shifts": [{"from": "the substrate's own line", "eV": {"r²SCAN": 1.09, "HSE06": 1.07, "PBEsol": 1.0}, "initial-state_part_in_r²SCAN_eV": 0.15, "final-state_part_in_r²SCAN_eV": 0.94}], "in_r²SCAN": {"bader_charge_without_and_with_the_hole_e": [-1.63, -1.41], "correction_for_the_hole's_images_already_included_eV": 2.24}}, {"line": "Si 2p3/2", "atom": "Si2", "which_is": "Si bonded to 4 N", "atoms_like_it_with_itself": 6, "bond_lengths_ang": {"N": [1.73, 1.73, 1.73, 1.74]}, "height_over_the_clean_face's_outermost_heavy_atom_ang": -1.7, "binding_energy_eV": {"r²SCAN": 105.68, "HSE06": 105.7, "PBEsol": 105.56}, "shifts": [{"from": "the substrate's own line", "eV": {"r²SCAN": 0.11, "HSE06": 0.11, "PBEsol": 0.11}, "initial-state_part_in_r²SCAN_eV": -0.01, "final-state_part_in_r²SCAN_eV": 0.12}], "in_r²SCAN": {"bader_charge_without_and_with_the_hole_e": [3.08, 3.06], "correction_for_the_hole's_images_already_included_eV": 2.07}}, {"line": "N 1s", "atom": "N3", "which_is": "N bonded to H and 2 Si", "atoms_like_it_with_itself": 6, "bond_lengths_ang": {"H": [1.01], "Si": [1.72, 1.72]}, "height_over_the_clean_face's_outermost_heavy_atom_ang": -2.2, "binding_energy_eV": {"r²SCAN": 401.51, "HSE06": 401.51, "PBEsol": 401.6}, "shifts": [{"from": "the substrate's own line", "eV": {"r²SCAN": 0.16, "HSE06": 0.11, "PBEsol": 0.12}, "initial-state_part_in_r²SCAN_eV": -0.26, "final-state_part_in_r²SCAN_eV": 0.42}], "in_r²SCAN": {"bader_charge_without_and_with_the_hole_e": [-1.96, -1.55], "correction_for_the_hole's_images_already_included_eV": 2.0}}, {"line": "N 1s", "atom": "N4", "which_is": "N bonded to 3 Si", "atoms_like_it_with_itself": 12, "bond_lengths_ang": {"Si": [1.73, 1.73, 1.74]}, "height_over_the_clean_face's_outermost_heavy_atom_ang": -2.4, "binding_energy_eV": {"r²SCAN": 401.51, "HSE06": 401.55, "PBEsol": 401.64}, "shifts": [{"from": "the substrate's own line", "eV": {"r²SCAN": 0.16, "HSE06": 0.15, "PBEsol": 0.17}, "initial-state_part_in_r²SCAN_eV": 0.04, "final-state_part_in_r²SCAN_eV": 0.12}], "in_r²SCAN": {"bader_charge_without_and_with_the_hole_e": [-2.31, -1.71], "correction_for_the_hole's_images_already_included_eV": 2.0}}, {"line": "Si 2p3/2", "atom": "Si5", "which_is": "Si bonded to 4 N", "atoms_like_it_with_itself": 6, "bond_lengths_ang": {"N": [1.72, 1.73, 1.73, 1.74]}, "height_over_the_clean_face's_outermost_heavy_atom_ang": -2.9, "binding_energy_eV": {"r²SCAN": 105.57, "HSE06": 105.59, "PBEsol": 105.45}, "why_no_shift": "In this thin slab it's one of the atoms that set the substrate's own line.", "in_r²SCAN": {"bader_charge_without_and_with_the_hole_e": [3.08, 3.07], "correction_for_the_hole's_images_already_included_eV": 1.97}}, {"line": "Si 2p3/2", "atom": "Si6", "which_is": "Si bonded to 4 N", "atoms_like_it_with_itself": 6, "bond_lengths_ang": {"N": [1.72, 1.73, 1.73, 1.74]}, "height_over_the_clean_face's_outermost_heavy_atom_ang": -3.2, "binding_energy_eV": {"r²SCAN": 105.54, "HSE06": 105.57, "PBEsol": 105.42}, "why_no_shift": "In this thin slab it's one of the atoms that set the substrate's own line.", "in_r²SCAN": {"bader_charge_without_and_with_the_hole_e": [3.08, 3.05], "correction_for_the_hole's_images_already_included_eV": 1.96}}], "agreement_of_the_functionals": {"shifts_whose_sign_they_agree_on": 4, "shifts_whose_sign_they_disagree_on": 0, "their_mean_span": "0.04 eV, or 11% of the shifts' mean size"}, "structure": {"about": "In Å, with z along the outward normal. The atoms with lines are numbered, and the slab's nearest atoms follow.", "cell_ang": [[11.558, 0.0, 0.0], [-1.572, 11.451, 0.0], [0.0, 0.0, 20.0]], "atoms": ["N1 0.00 0.00 0.00", "Si2 2.24 -1.65 -1.71", "N3 0.67 -5.59 -2.25", "N4 -1.65 -10.43 -2.41", "Si5 3.90 -6.28 -2.88", "Si6 -0.23 -6.66 -3.24", "H 1.06 -6.05 -1.43", "H 0.71 0.51 0.52", "H -0.91 0.24 0.39", "Si 1.71 -4.37 -2.88", "N 2.86 -7.50 -2.25", "N 3.78 -6.41 -4.61", "N -1.34 -5.74 -4.20", "Si -3.28 -10.10 -2.88", "N 1.15 -2.80 -2.41", "N 5.53 -6.62 -2.41", "N 3.87 -1.98 -2.19", "N -1.12 -7.71 -2.19", "Si -0.57 -9.28 -1.71", "Si 0.05 0.26 -1.71", "N 2.19 -1.91 0.00", "N 0.84 -7.65 -4.20", "Si -1.09 -12.01 -2.88", "N 3.34 -4.71 -2.41", "N 1.68 -0.07 -2.19", "H 1.28 -1.67 0.38", "H 3.25 -7.96 -1.43", "H 2.89 -1.40 0.52", "H -1.13 -4.14 -1.43", "N 1.59 -4.50 -4.61"]}, "run_times": ["the ground state of a slab in VASP, in PBEsol and then r²SCAN and then HSE06, with its answer to a field (120 atoms): 587 s on 16 vCPUs (AMD EPYC).", "a core hole of a slab in VASP, in PBEsol and then r²SCAN and then HSE06, 8 runs (120 atoms): 377 to 932 s each on 16 vCPUs (AMD EPYC)."]}